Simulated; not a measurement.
{"formula": "C12H9Cl4NO", "space_group": "P-1", "property": "orbital make-up of the electronic states", "method": {"name": "r²SCAN+rVV10, with Löwdin's projections of the states", "program": "our DFT code", "known_error": "In our tests on 61 crystals, our DFT code and VASP agreed within 0.05 eV on a centre and 1 point on a share nine times in ten, but another choice of orbitals often changes a share by 10 to 60% of itself, and typically moves a centre by 0.1 eV, or by 0.3 for an early metal's d and 0.7 for a metal's p."}, "notes": ["Our DFT code projects the states on free atoms' orbitals, made orthogonal by Löwdin's method, and our own script averages over energy, so counts and shares are approximate.", "A shell's centre is the mean energy of the middle 80% of its filled states, over all its element's atoms, and its marks are the means around their 10% and 90% points. Its count includes its share of the bonds, so a formally empty shell has one too.", "What a shell has below the lowest energy that is counted, as in the 2s bands of N, O and F, is left out, so its count can be short.", "Energies are from the valence-band top, and states are counted down to −12 eV. A shell may have gaps between its marks, so its centre is a mean and needn't be a level. Weight in a distant band can pull a mark far out, and the centre too.", "The shares of the highest filled and the lowest empty state are means over any states that are degenerate with them. Those within 0.3 eV can differ, since a flatter band nearby can outweigh that state.", "The rest of the states lies in shells that aren't named, such as most elements' outer s, or in no orbital, as between the atoms.", "The remaining notes are on the crystal's structure and ground state.", "In a crystal of molecules, the gap in r²SCAN+rVV10 was typically 35 to 45% narrower than by G₀W₀ in our tests."], "values": {"filled_shells": {"C 2p": {"electrons_per_atom": 2.7, "centre_eV": -4.99, "lower_mark_eV": -9.4, "upper_mark_eV": -0.7}, "H 1s": {"electrons_per_atom": 0.6, "centre_eV": -6.27, "lower_mark_eV": -9.9, "upper_mark_eV": -3.5}, "O 2p": {"electrons_per_atom": 4.7, "centre_eV": -4.96, "lower_mark_eV": -9.5, "upper_mark_eV": -1.3}, "N 2p": {"electrons_per_atom": 4.1, "centre_eV": -5.59, "lower_mark_eV": -9.2, "upper_mark_eV": -1.0}, "Cl 3p": {"electrons_per_atom": 5.0, "centre_eV": -3.47, "lower_mark_eV": -6.8, "upper_mark_eV": -1.6}}, "shares_within_0.3_eV_of_the_valence_band_top_percent": {"C 2p": 64, "N 2p": 11, "Cl 3p": 11, "O 2p": 10, "H 1s": 1, "the rest": 2}, "shares_within_0.3_eV_of_the_conduction_band_bottom_percent": {"C 2p": 82, "Cl 3p": 7, "H 1s": 1, "the rest": 10}, "shares_of_the_highest_filled_state_percent": {"C 2p": 64, "Cl 3p": 18, "O 2p": 17, "the rest": 1}, "shares_of_the_lowest_empty_state_percent": {"C 2p": 81, "Cl 3p": 8, "H 1s": 1, "the rest": 10}}, "structure": {"cell": {"a": 7.089, "b": 9.268, "c": 10.701, "alpha": 98.82, "beta": 107.71, "gamma": 102.66}, "sites": [["C", "2i", 0.029, 0.1329, 0.3996], ["C", "2i", 0.0727, 0.2555, 0.5065], ["C", "2i", 0.0828, 0.6766, 0.4906], ["C", "2i", 0.1561, 0.352, 0.9932], ["C", "2i", 0.1607, 0.9209, 0.7041], ["C", "2i", 0.1756, 0.3966, 0.8787], ["C", "2i", 0.2346, 0.4578, 0.1173], ["C", "2i", 0.274, 0.5461, 0.8867], ["C", "2i", 0.2748, 0.7276, 0.5926], ["C", "2i", 0.3138, 0.8493, 0.7004], ["C", "2i", 0.3287, 0.6092, 0.1243], ["C", "2i", 0.3526, 0.6546, 0.0094], ["H", "2i", 0.0542, 0.5821, 0.4075], ["H", "2i", 0.1124, 0.3125, 0.7834], ["H", "2i", 0.1902, 1.0161, 0.7868], ["H", "2i", 0.2233, 0.295, 0.5852], ["H", "2i", 0.2889, 0.5805, 0.7969], ["H", "2i", 0.3951, 0.674, 0.5887], ["H", "2i", 0.3815, 0.1321, 0.2157], ["H", "2i", 0.4674, 0.8221, 0.9367], ["H", "2i", 0.4555, -0.008, 0.1452], ["O", "2i", 0.4514, 0.8001, 0.0238], ["N", "2i", 0.5019, 0.8948, 0.8101], ["Cl", "2i", 0.0319, 0.165, 0.9801], ["Cl", "2i", 0.2199, 0.0437, 0.3951], ["Cl", "2i", 0.218, 0.4014, 0.2604], ["Cl", "2i", 0.4194, 0.7442, 0.2742]], "relaxed_in": "r²SCAN+rVV10", "starting_structure": "a measured one from the Crystallography Open Database"}, "ground_state": {"method": "r²SCAN+rVV10", "program": "our DFT code", "energy_above_hull_meV_per_atom": 263, "magnetic_order": "none"}, "run_times": {"this_property": ["Our DFT code, r²SCAN+rVV10 single point with density of states (54 atoms, 36 k-points, 378-point k-mesh for the density of states): 3.0 min on 16 vCPUs (Intel Xeon)."]}}